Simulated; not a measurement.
{"formula": "Nb6WMn", "space_group": "I4/mmm", "property": "magnetic moments under pressure", "method": {"name": "r²SCAN, from cells of slightly less and more volume with the shape and atoms relaxed, at 0 K", "program": "dft", "known_error": "In our tests of r²SCAN on three strongly magnetic metals, the net moment's fall with pressure was within 12% of the measured one in two of them, but three times too small in YFe₂, and in 29 crystals whose d ln m/d ln V was 1 or more, another meta-GGA found no magnetic order in half, and typically differed by a factor of two in the rest."}, "notes": ["The values leave out spin–orbit coupling.", "The remaining notes are on the crystal's structure and ground state.", "r²SCAN can give a metal moments that are too large, or that the real one lacks, and can choose the wrong order."], "values": {"log_moment_slope_with_log_volume": 2.53, "hydrostatic_bulk_modulus_GPa": 166}, "structure": {"cell": {"a": 4.598, "c": 12.939}, "sites": [["Nb", "4e", 0, 0, 0.2513], ["Nb", "8g", 0, 0.5, 0.1221], ["W", "2a", 0, 0, 0], ["Mn", "2b", 0, 0, 0.5]], "relaxed_in": "r²SCAN", "starting_structure": "a calculated one from the Alexandria database"}, "ground_state": {"method": "r²SCAN", "program": "dft", "energy_above_hull_meV_per_atom": 53, "magnetic_order": "antiferromagnetic"}, "notes_on_the_results": {"notes": ["With 2% less and more volume (steps of 0.02 in ln V), and the shape and atoms relaxed, in the same magnetic order, the pressure changes by +3.43 and −3.22 GPa, which is a bulk modulus of 166 GPa. Each 1% of volume changes a by 0.35% and c by 0.30%.", "The integral of the spin density's size, which is 0.51 μB per atom, changes by −5.53% when squeezed and by +4.59% when stretched, so d ln m/d ln V is 2.53."]}, "run_times": {"this_property": ["r²SCAN relaxation in a fixed cell, 8 runs (16 atoms, 320 k-points, spin-polarised): from 26 s (2 steps) to 4.5 min (3 steps) on 16 vCPUs (AMD EPYC), summing to 15 min."]}}